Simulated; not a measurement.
{"formula": "KLaP4O12", "space_group": "P2_1", "property": "relaxed structure and formation energy", "method": {"name": "r²SCAN", "program": "dft", "known_error": "On oxides and halides in our tests, it missed measured formation enthalpies by 0.07 eV per atom and volumes by 1% on average. Its competing phases and elements may have used any of our builds. Put on one zero, their energies agreed within 0.13 meV per atom in nine of ten, but about one magnetic run in fifty ended in another state."}, "notes": ["A learned potential took the relaxation's first steps, and DFT finished it. No distortion of lower symmetry was looked for, except any that an order of spins or orbitals brings, so the crystal may be unstable against one.", "The hull is built from a list of measured and predicted phases of these elements, in the same method. Most of those were relaxed by a learned potential and then loosely by DFT, which in a few left the potential's cell as it was.", "A label such as P1 counts that element's sites, in the structure's order.", "The formation energy is relative to bcc K, double hcp La, black P (measured enthalpies usually start from red P or else from white P, which lies higher) and O₂ molecules.", "The gap in r²SCAN is typically 20 to 30% too narrow, by our tests."], "structure": {"cell": {"a": 7.335, "b": 8.585, "c": 8.104, "beta": 92.06}, "sites": [["K", "2a", 0.2298, 0.0104, 0.2798], ["La", "2a", 0.2661, 0.693, 0.758], ["P", "2a", 0.0674, 0.0705, 0.899], ["P", "2a", 0.1236, 0.4397, 0.3954], ["P", "2a", 0.3969, 0.2686, 0.8922], ["P", "2a", 0.4979, 0.0457, 0.6195], ["O", "2a", 0.0413, 0.2869, 0.3491], ["O", "2a", 0.0468, 0.5727, 0.2724], ["O", "2a", 0.0582, 0.6045, 0.9649], ["O", "2a", 0.1091, 0.4982, 0.5672], ["O", "2a", 0.1855, 0.9311, 0.9248], ["O", "2a", 0.1873, 0.2224, 0.8641], ["O", "2a", 0.3326, 0.4323, 0.3467], ["O", "2a", 0.3299, 0.9481, 0.6113], ["O", "2a", 0.4186, 0.4266, 0.8206], ["O", "2a", 0.4556, 0.2387, 0.0676], ["O", "2a", 0.4708, 0.6475, 0.5258], ["O", "2a", 0.491, 0.6456, 0.2144]], "relaxed_in": "r²SCAN", "before_relaxation": {"source": "a calculated one from the Materials Project", "space_group": "P2_1", "cell": {"a": 7.408, "b": 8.655, "c": 8.191, "beta": 91.99}, "sites": [["K", "2a", 0.2271, 0, 0.2813], ["La", "2a", 0.2655, 0.6928, 0.7578], ["P", "2a", 0.0661, 0.0693, 0.9004], ["P", "2a", 0.1236, 0.44, 0.3941], ["P", "2a", 0.3963, 0.2687, 0.8928], ["P", "2a", 0.4982, 0.0455, 0.6191], ["O", "2a", 0.0411, 0.2871, 0.3487], ["O", "2a", 0.0461, 0.5735, 0.2716], ["O", "2a", 0.0603, 0.6028, 0.9643], ["O", "2a", 0.1104, 0.4991, 0.5654], ["O", "2a", 0.1831, 0.9292, 0.9249], ["O", "2a", 0.1865, 0.2218, 0.8684], ["O", "2a", 0.3321, 0.4329, 0.344], ["O", "2a", 0.3316, 0.9464, 0.6121], ["O", "2a", 0.4148, 0.4274, 0.8222], ["O", "2a", 0.46, 0.2381, 0.0661], ["O", "2a", 0.4699, 0.6454, 0.5272], ["O", "2a", 0.4924, 0.6479, 0.217]]}}, "values": {"formation_energy_eV_per_atom": -2.666, "energy_above_hull_meV_per_atom": 0, "cohesive_energy_eV_per_atom": 5.58, "band_gap_eV": 5.9, "gap_is_direct": true, "least_direct_gap_eV": 5.9, "density_g_per_cm3": 3.22, "volume_Å3_per_atom": 14.17, "magnetic_order": "none", "dimensions_of_bonding": 3, "is_polar": true, "nearest_neighbours_Å": {"P–O": 1.49, "La–O": 2.43, "K–O": 2.81}, "neighbours": {"K": "8 O at 2.81 to 3.12 Å [2 more O at 3.72 to 3.74 Å]", "La": "8 O at 2.43 to 2.59 Å", "P1, P2, P3 and P4": "4 O at 1.49 to 1.61 Å", "O1, O3, O4, O5, O8, O9, O10 and O11": "1 P at 1.49 Å, 1 La at 2.43 to 2.59 Å and 1 K at 2.81 to 3.12 Å", "O2, O6, O7 and O12": "2 P at 1.59 to 1.61 Å (133 to 143° apart)"}, "shortest_distances_of_other_pairs_Å": {"K–P": 3.31, "K–La": 3.96}, "lowest_mixture_of_other_formulas": [{"formula": "LaP3O9", "space_group": "C222_1", "share_of_atoms": 0.722, "formation_energy_eV_per_atom": -2.729, "structure_is_from": "the Materials Project"}, {"formula": "KPO3", "space_group": "P2_1/c", "share_of_atoms": 0.278, "formation_energy_eV_per_atom": -2.45, "structure_is_from": "the Materials Project"}], "energy_above_that_mixture_meV_per_atom": -14}, "measured": ["The measured heat capacity is 16.05 J/(K·mol of atoms), at 25 °C, by differential scanning calorimetry (Shan et al., Scientific Reports, 2016)."], "notes_on_the_results": {"notes": ["Through its 8 O, La shares corners with 8 P. Through its 4 O, each P shares corners with 2 La and 2 P (P–O–P 133 to 143°). That count leaves out K.", "Learned potentials relaxed some other structures of this formula and put them higher, and DFT didn't calculate them. The nearest is in space group Cmc2_1, and is estimated to lie about 65 meV per atom higher.", "The relaxed crystal is itself among the listed phases, one from the Materials Project, and the Materials Project or the COD lists a sample in its space group.", "No moments survive from a start with parallel spins.", "The band gap is direct, at the zone-boundary point k = (0.5, 0, −0.5). The conduction bands are as low at Γ, to within 0.01 eV. Here k is in the reciprocal axes of the conventional cell."]}, "run_times": {"relaxation_and_ground_state": ["The learned potential PET-MAD, first guess at the structure, which DFT may not use (36 atoms): 21 s on 4 vCPUs (AMD EPYC).", "r²SCAN single point, 2 runs (36 atoms): 20 s (24 k-points, spin-polarised) and 29 s (90 k-points) on 16 vCPUs (AMD EPYC).", "r²SCAN relaxation (36 atoms, 24 k-points, 7 steps): 33 s on 16 vCPUs (AMD EPYC).", "r²SCAN single point with band energies, 2 runs (36 atoms, 3×3×3 k-mesh): 17 s (bands at 10 k-points) and 41 s (bands at 65 k-points) on 16 vCPUs (AMD EPYC).", "Together these used 39 vCPU-minutes."]}}